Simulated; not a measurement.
{"formula": "Rb3Nd2HoTe6", "space_group": "C2/m", "property": "orbital make-up of the electronic states", "method": {"name": "r²SCAN+rVV10, with Löwdin's projections of the states", "program": "our DFT code", "known_error": "In our tests on 61 crystals, our DFT code and VASP agreed within 0.05 eV on a centre and 1 point on a share nine times in ten, but another choice of orbitals often changes a share by 10 to 60% of itself, and typically moves a centre by 0.1 eV, or by 0.3 for an early metal's d and 0.7 for a metal's p."}, "notes": ["Our DFT code projects the states on free atoms' orbitals, made orthogonal by Löwdin's method, and our own script averages over energy, so counts and shares are approximate.", "A shell's centre is the mean energy of the middle 80% of its filled states, over all its element's atoms, and its marks are the means around their 10% and 90% points. Its count includes its share of the bonds, so a formally empty shell has one too.", "Energies are from the valence-band top, and states are counted down to −17 eV. A shell may have gaps between its marks, so its centre is a mean and needn't be a level. Weight in a distant band can pull a mark far out, and the centre too.", "The shares of the highest filled and the lowest empty state are means over any states that are degenerate with them. Those within 0.3 eV can differ, since a flatter band nearby can outweigh that state.", "The rest of the states lies in shells that aren't named, such as most elements' outer s, or in no orbital, as between the atoms. Most metals' empty p shells aren't projected on, so their neighbours' counts and shares take in part of that weight.", "The d shells of Nd and Ho are wide enough to take in part of the neighbours' states, so their weight in the filled states can be too high.", "These states are calculated without spin–orbit coupling, which would split Rb 4p and Te 5p.", "The remaining notes are on the crystal's structure and ground state.", "Nd and Ho are calculated as trivalent, with their 4f electrons held in the core, so those moments and levels are left out. Their PAW files are pslibrary's, regenerated with an added f projector that was set by agreement with VASP.", "The ground state leaves out spin–orbit coupling, which may narrow its gap.", "The gap in r²SCAN+rVV10 is typically 20 to 30% too narrow, by our tests."], "values": {"filled_shells": {"Rb 4p": {"electrons_per_atom": 6.0, "centre_eV": -11.08, "lower_mark_eV": -11.3, "upper_mark_eV": -10.6}, "Nd 5d": {"electrons_per_atom": 1.8, "centre_eV": null, "lower_mark_eV": null, "upper_mark_eV": -1.1}, "Ho 5d": {"electrons_per_atom": 1.8, "centre_eV": null, "lower_mark_eV": null, "upper_mark_eV": -1.2}, "Te 5s": {"electrons_per_atom": 1.7, "centre_eV": -9.95, "lower_mark_eV": -10.7, "upper_mark_eV": -9.7}, "Te 5p": {"electrons_per_atom": 4.8, "centre_eV": -1.57, "lower_mark_eV": -2.6, "upper_mark_eV": -0.6}}, "shares_within_0.3_eV_of_the_valence_band_top_percent": {"Te 5p": 94, "Nd 5d": 3, "Ho 5d": 1, "the rest": 2}, "shares_within_0.3_eV_of_the_conduction_band_bottom_percent": {"Nd 5d": 59, "Ho 5d": 19, "Te 5p": 8, "the rest": 15}, "shares_of_the_highest_filled_state_percent": {"Te 5p": 99, "the rest": 1}, "shares_of_the_lowest_empty_state_percent": {"Nd 5d": 58, "Ho 5d": 20, "Te 5p": 6, "the rest": 16}}, "structure": {"cell": {"a": 7.898, "b": 13.68, "c": 8.845, "beta": 107.33}, "sites": [["Rb", "2a", 0, 0, 0], ["Rb", "4g", 0, 0.3304, 0], ["Nd", "4h", 0, 0.1663, 0.5], ["Ho", "2d", 0, 0.5, 0.5], ["Te", "4i", 0.2444, 0, 0.7064], ["Te", "8j", 0.2306, 0.3376, 0.7051]], "relaxed_in": "r²SCAN+rVV10", "starting_structure": "a calculated one from the Alexandria database"}, "ground_state": {"method": "r²SCAN+rVV10", "program": "our DFT code", "energy_above_hull_meV_per_atom": 3, "magnetic_order_without_4f_moments": "none"}, "notes_on_the_results": {"notes": ["Part of Nd 5d lies far down, among the s bands, which pull its lower mark down to −8.0 eV, and can pull its centre too, which comes out at −2.22 eV, so neither is given as a value.", "Part of Ho 5d lies far down, among the s bands, which pull its lower mark down to −8.7 eV, and can pull its centre too, which comes out at −2.34 eV, so neither is given as a value.", "The highest energy at which Rb 4p holds most of the states is −10.95 eV, and the next band begins 0.30 eV above that."]}, "run_times": {"this_property": ["Our DFT code, r²SCAN+rVV10 single point with density of states (12 atoms, 48 k-points, 567-point k-mesh for the density of states): 33 s on 16 vCPUs (AMD EPYC)."]}}